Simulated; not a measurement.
{"title": "The binding of Ru–Cl pairs in Cu", "host": {"structure": "face-centred cubic", "space_group": "Fm-3m (225)", "sites_in_the_supercell": 108, "its_shortest_side_Å": 10.7}, "method": "Plane-wave PAW DFT in VASP 6.6.1, at 0 K and with no zero-point energy, in one periodic supercell of the ideal crystal. The learned potential PET-MAD proposed starts, and r²SCAN relaxed them. PBEsol and RPBE are single points on those structures, scaled to each one's own volume, and might themselves prefer others. All three share r²SCAN's corrections for a denser k-mesh and for elastic images. Relaxations were at a fixed lattice, at 420 eV on a 2×2×2 shifted mesh. The pairs' began shaken, and any symmetry that they nearly ended with was then made exact. The guests' values are from final single points at 500 eV, on a 4×4×4 shifted mesh, with Gaussian smearing of 0.2 eV extrapolated to none. The denser mesh is 6×6×6 shifted, with r²SCAN's density held, so VASP warns of its stress and forces, which aren't used. The potential relaxed 16 placings of the pair, and r²SCAN 4 of those: the nearest few, and the potential's lowest. So a lower form, or a bound one further apart, can have been missed. Of the forms that the potential's lowest led to, 1 lay over 0.12 eV above r²SCAN's lowest at the relaxations' settings, and went no further. Sites are compared without the correction for images, with a replaced atom going to the bulk. Alone, Ru was relaxed with spin. No lone moment over 0.15 μB lasted, and the pairs ran without spin. A run with spin began with a few cycles of PBEsol+U, which aren't meant to converge, so that its moments started full. No value has a U.", "definitions": "A binding energy is the total energy of the two lone guests' cells, less that of the pair's cell and the perfect one, so it's positive where they attract. It's corrected for each cell's elastic energy with its periodic images, by point dipoles in an anisotropic continuum, from r²SCAN's stresses and stiffness in all three methods. Each guest is on the site that r²SCAN found lowest for it alone, of those listed as tried, and may shift in a pair. Only the lowest place of each sort is given, and another, such as a second kind of void, can lie within 0.03 eV. The host lacks only the atoms that the guests replace. No further vacancy, antisite or third guest takes part, and nothing precipitates, though any of those may lie far lower. Spins are collinear, with no spin–orbit coupling. A relaxation volume is that by which the free crystal would swell, and a moment is that in the atom's own sphere. A guest's neighbours are the host's atoms up to 0.35 Å beyond its nearest. A lone guest's offset of under 0.1 Å from its site may only be left from a shaken start.", "lab_check": "Pairs of two substitutional guests narrowly missed one of our marks against measurements. For five first-neighbour pairs of In in Cu and Ag, measured by perturbed angular correlation (tabulated by Baumvol et al., Phys. Rev. B 22, 5115), r²SCAN's mean error is 0.032 eV, or 29% of their mean binding, where the mark was 30%. But its mean error in their differences is 78% of the mean difference, where the mark was 70%. The sign is right in those five, and in five of six others of In in Ag (measured by Sternik and Królas). The sixth, In–Mn, attracts in the lab, while r²SCAN finds next to no binding. No other host, and no non-metal guest, was checked.", "known_errors": "The cell's size is probably the largest error. Going from 108 to 256 atoms moved r²SCAN's binding energy of the closest pair by 0.004 eV (2%) for Al–Al in Cu and 0.005 (10%) for Cu–Cu in Al, but by 0.08 (48%) for Ti–O in Al, whose greatest fell by 0.06 (60%). So one of under about 0.1 eV may be the cell's, even where the methods agree. Relaxing at the coarser settings can leave 0.02 eV, which is 20% of a weak binding of 0.1 eV. In five cases, denser meshes moved r²SCAN's by up to 0.024 eV (at most 14% of a case's largest), and the other two methods', with the shared correction, by up to 0.04 (at most 42%). In two, a higher cutoff with harder datasets moved them by up to 0.008 eV (5%). Those tests moved a lone guest's relaxation volume by up to 1.3 Å³ (20%). A harder search with the same potential, from another seed, found no lower pair in 6 of 6 cases. All these tests were in Al or Cu, but for one of the self-consistent mesh in Mo. Halving the smearing moves a binding energy by 0.005 eV on average (5% of a weak one), and by up to 0.025. No second code has repeated these values.", "host's_volume_per_atom_Å³": {"r²SCAN": 11.39, "PBEsol": 11.31, "RPBE": 12.41}, "lone_guests_in_r²SCAN": {"Ru": {"site": "in place of Cu", "neighbours_Å": "12 Cu at 2.56", "off_its_site_Å": 0.0, "Bader_charge": -0.26, "moment_μB": 0.0, "relaxation_volume_Å³": 3.2, "principal_elastic_dipoles_eV": [3.3, 3.3, 3.3]}, "Cl": {"site": "in place of Cu", "other_sites_tried_eV_above_it": {"between the sites": 2.42}, "neighbours_Å": "2 Cu at 2.59, 3 Cu at 2.60, 2 Cu at 2.62, 2 Cu at 2.63, 1 Cu at 2.64, 2 Cu at 2.65", "off_its_site_Å": 0.04, "Bader_charge": -0.61, "relaxation_volume_Å³": 8.8, "principal_elastic_dipoles_eV": [8.9, 9.0, 9.0]}}, "pairs": [{"distance_Å": 2.38, "binding_energy_eV": {"r²SCAN": -0.004, "PBEsol": 0.021, "RPBE": -0.029}, "of_which_the_corrections_eV": {"for_images": 0.01, "to_the_densest_mesh": -0.011}, "r²SCAN": {"their_sites'_distance_Å": 2.53, "shared_neighbours": 4, "change_in_relaxation_volume_Å³": -0.6, "host's_largest_move_Å": 0.15, "Ru": {"neighbours_Å": "1 Cu at 2.56, 4 Cu at 2.57, 2 Cu at 2.58, 4 Cu at 2.62", "off_its_site_Å": 0.03, "Bader_charge": -0.15}, "Cl": {"neighbours_Å": "1 Cu at 2.56, 2 Cu at 2.59, 2 Cu at 2.64, 3 Cu at 2.65, 2 Cu at 2.69, 1 Cu at 2.74", "off_its_site_Å": 0.13, "Bader_charge": -0.58}}}, {"distance_Å": 3.86, "binding_energy_eV": {"r²SCAN": -0.028, "PBEsol": -0.035, "RPBE": -0.031}, "of_which_the_corrections_eV": {"for_images": 0.01, "to_the_densest_mesh": -0.024}, "r²SCAN": {"their_sites'_distance_Å": 3.57, "shared_neighbours": 4, "change_in_relaxation_volume_Å³": 0.2, "host's_largest_move_Å": 0.11, "Ru": {"neighbours_Å": "4 Cu at 2.55, 4 Cu at 2.56, 4 Cu at 2.57", "off_its_site_Å": 0.03, "Bader_charge": -0.28}, "Cl": {"neighbours_Å": "4 Cu at 2.46, 4 Cu at 2.63, 4 Cu at 2.79", "off_its_site_Å": 0.25, "Bader_charge": -0.6}}}, {"distance_Å": 4.49, "binding_energy_eV": {"r²SCAN": 0.078, "PBEsol": 0.076, "RPBE": 0.07}, "of_which_the_corrections_eV": {"for_images": 0.011, "to_the_densest_mesh": -0.018}, "r²SCAN": {"their_sites'_distance_Å": 4.37, "shared_neighbours": 2, "change_in_relaxation_volume_Å³": -0.1, "host's_largest_move_Å": 0.1, "Ru": {"neighbours_Å": "2 Cu at 2.54, 4 Cu at 2.55, 4 Cu at 2.56, 2 Cu at 2.57", "off_its_site_Å": 0.01, "Bader_charge": -0.25}, "Cl": {"neighbours_Å": "2 Cu at 2.53, 2 Cu at 2.55, 1 Cu at 2.60, 2 Cu at 2.62, 1 Cu at 2.63, 4 Cu at 2.69", "off_its_site_Å": 0.12, "Bader_charge": -0.61}}}], "greatest_binding_energy_of_these_eV": {"r²SCAN": 0.078, "PBEsol": 0.076, "RPBE": 0.07}, "the_methods'_agreement": {"the_closest_form": "is within 0.02 eV of no binding in r²SCAN; attracts in PBEsol; repels in RPBE", "each_method's_lowest_form": "attracts in r²SCAN, PBEsol and RPBE", "methods_that_prefer_another_form_than_r²SCAN's_by_over_0.02_eV": "none"}, "pairing_constant": {"about": "The number of pairs over the product of the lone guests' numbers, all three counted per host atom, in a dilute solution at equilibrium. It's summed over the listed forms that bind, each by its number of orientations, and has no vibrational or magnetic entropy, so it's good only to an order of magnitude at best. It's less sure where a lone guest rattles on its site, as F does in Cu, whose 24 orientations could as well count as one. The guests may not move fast enough to reach it.", "log10_at_100_°C": {"r²SCAN": 2.4, "PBEsol": 2.4, "RPBE": 2.3}, "log10_at_400_°C": {"r²SCAN": 2.0, "PBEsol": 2.0, "RPBE": 1.9}}, "atoms_near_r²SCAN's_lowest_pair_Å": "Ru 0.00 0.00 0.00; Cl 1.80 1.80 -3.70; Cu 1.79 3.65 -5.44; Cu 3.65 1.79 -5.44; Cu 1.82 -0.06 -1.76; Cu -0.06 1.82 -1.76; Cu 1.81 -0.01 1.79; Cu -0.01 1.81 1.79; Cu 1.79 -0.07 -5.44; Cu -0.07 1.79 -5.44; Cu -1.81 -0.01 1.80; Cu -0.01 -1.81 1.80; Cu 1.81 1.81 -0.01; Cu -1.81 -1.81 -0.01; Cu -1.81 0.00 -1.81; Cu 0.00 -1.81 -1.81; Cu -1.82 1.81 0.01; Cu 1.81 -1.82 0.01; Cu 3.64 3.64 -3.58; Cu -0.06 3.64 -3.58; Cu 3.64 -0.06 -3.58; Cu -0.06 -0.06 -3.58; Cu 1.79 3.64 -1.74; Cu 3.64 1.79 -1.74", "doubts": ["Some of these results are doubtful; see the notes after them."], "notes_on_the_results": {"doubts": ["r²SCAN's binding energy is still +0.08 eV in the farthest form, so further shells, and the guests' periodic images, may matter too.", "At 3.86 Å, the correction to the densest mesh is over half the size of r²SCAN's binding energy, and a denser one could change it again. The methods share that correction, so their agreement doesn't test it."]}, "run_times": ["a reference's energy against its size, by r²SCAN in VASP (1 atoms): 138 s on 32 vCPUs (AMD EPYC).", "a reference's energy against its size, by PBEsol in VASP (1 atoms): 50 s on 32 vCPUs (AMD EPYC).", "a reference's energy against its size, by RPBE in VASP (1 atoms): 55 s on 32 vCPUs (AMD EPYC).", "a relaxation by r²SCAN at the quick settings, in VASP, 11 runs (108 to 109 atoms): 539 to 4,991 s each on 32 vCPUs (AMD EPYC, Intel Xeon).", "the strained host, for its stiffness, by r²SCAN in VASP, 6 runs (1 atoms): 391 to 592 s each on 32 vCPUs (AMD EPYC).", "tests of the perfect cell for a distortion and a moment, by r²SCAN in VASP (108 atoms): 4,659 s on 32 vCPUs (AMD EPYC).", "a single point by r²SCAN at the final settings, and on a denser mesh with its density held, in VASP, 8 runs (108 to 109 atoms): 1,331 to 12,748 s each on 32 vCPUs (AMD EPYC, Intel Xeon).", "a search with the learned potential PET-MAD, 5 runs: 29 to 217 s each on 8 vCPUs (AMD EPYC, Intel Xeon).", "a single point by PBEsol at the final settings, in VASP, 6 runs (108 atoms): 366 to 2,500 s each on 32 vCPUs (AMD EPYC, Intel Xeon).", "a single point by RPBE at the final settings, in VASP, 6 runs (108 atoms): 449 to 2,887 s each on 32 vCPUs (AMD EPYC, Intel Xeon)."]}